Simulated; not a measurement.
{"formula": "Ni5Al", "space_group": "P-62m", "property": "relaxed structure and formation energy", "method": {"name": "r²SCAN", "program": "dft", "known_error": "On magnetic metals in our tests, it missed measured formation enthalpies by 0.08 eV per atom and volumes by 2% on average. Its competing phases and elements may have used any of our builds. Put on one zero, their energies agreed within 0.13 meV per atom in nine of ten, but about one magnetic run in fifty ended in another state."}, "notes": ["A learned potential took the relaxation's first steps, and DFT finished it. No distortion of lower symmetry was looked for, except any that an order of spins or orbitals brings, so the crystal may be unstable against one.", "The hull is built from a list of measured and predicted phases of these elements, in the same method. Most of those were relaxed by a learned potential and then loosely by DFT, which in a few left the potential's cell as it was.", "In our tests the cohesive energies of 22 transition metals missed by 0.4 eV per atom on average, and a compound carries its elements' errors in proportion.", "The states at the Fermi level are averaged over about 0.1 eV.", "A label such as Ni1 counts that element's sites, in the structure's order.", "The formation energy is relative to ferromagnetic fcc Ni and fcc Al.", "r²SCAN can give a metal moments that are too large, or that the real one lacks, and can choose the wrong order."], "values": {"formation_energy_eV_per_atom": -0.226, "energy_above_hull_meV_per_atom": 57, "cohesive_energy_eV_per_atom": 4.7, "band_gap_eV": 0.0, "states_at_fermi_level_per_eV_per_atom": 1.02, "unenhanced_sommerfeld_coefficient_mJ_per_K2_per_mol_of_atoms": 2.4, "density_g_per_cm3": 8.19, "volume_Å3_per_atom": 10.83, "magnetic_order": "ferromagnetic", "kind_of_order_is_decided_in_this_method": true, "net_moment_μB_per_formula_unit": 2.02, "dimensions_of_bonding": 3, "is_polar": false, "nearest_neighbours_Å": {"Ni–Ni": 2.46, "Ni–Al": 2.49}, "neighbours": {"Ni1": "9 Ni (6 at 2.47 and 3 at 2.49 Å) and 3 Al at 2.49 Å [anticuboctahedron]", "Ni2": "10 Ni (4 at 2.46, 4 at 2.47 and 2 at 2.56 Å) and 2 Al at 2.50 Å [anticuboctahedron]", "Al": "12 Ni (6 at 2.49 and 6 at 2.50 Å) [anticuboctahedron]"}, "lowest_mixture_of_other_formulas": [{"formula": "Ni3Al", "space_group": "Pm-3m", "share_of_atoms": 0.667, "formation_energy_eV_per_atom": -0.424, "structure_is_from": "the Materials Project"}, {"formula": "Ni", "share_of_atoms": 0.333}], "energy_above_that_mixture_meV_per_atom": 57}, "structure": {"cell": {"a": 4.313, "c": 4.034}, "sites": [["Ni", "2c", "1/3", "2/3", 0], ["Ni", "3g", 0.3427, 0, 0.5], ["Al", "1a", 0, 0, 0]], "relaxed_in": "r²SCAN", "before_relaxation": {"source": "a calculated one from the Alexandria database", "space_group": "P-62m", "cell": {"a": 4.356, "c": 4.083}, "sites": [["Ni", "2c", "1/3", "2/3", 0], ["Ni", "3g", 0.341, 0, 0.5], ["Al", "1a", 0, 0, 0]]}}, "notes_on_the_results": {"notes": ["Another structure of this formula, one from Alexandria in space group Cmmm, lies 40 meV per atom below the crystal. That structure has a formation energy of −0.266 eV per atom and 10.8 Å³ per atom, and is listed with 6 atoms in its primitive cell. On its own mesh of k-points, that structure's gap is zero in r²SCAN."]}, "run_times": {"relaxation_and_ground_state": ["The learned potential PET-OMat, first guess at the structure, which DFT may not use (6 atoms): 9 s on 4 vCPUs (AMD EPYC).", "r²SCAN single point, 13 runs: from 7 s (6 atoms, 576 k-points, light settings) to 63 s (6 atoms, 12×12×12 k-mesh, spin-polarised) on 4 vCPUs (Intel Xeon), summing to 7.8 min.", "r²SCAN single point, 2 runs (24 atoms, spin-polarised): 42 s (144 k-points, light settings) and 1.8 min (432 k-points) on 16 vCPUs (Intel Xeon).", "r²SCAN relaxation (6 atoms, 9×9×9 k-mesh, spin-polarised, 5 steps): 30 s on 4 vCPUs (Intel Xeon).", "r²SCAN relaxation (24 atoms, 140 k-points, spin-polarised, 5 steps): 47 s on 16 vCPUs (AMD EPYC).", "r²SCAN single point with band energies (6 atoms, 12×12×12 k-mesh, bands at 255 k-points, spin-polarised): 13 s on 16 vCPUs (AMD EPYC).", "Together these used 90 vCPU-minutes."]}}